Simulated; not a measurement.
{"formula": "Y2Ru2O7", "space_group": "Fd-3m", "property": "altermagnetism and spin splitting", "method": {"name": "r²SCAN", "program": "dft", "known_error": "Its classing of a given order agreed with a second analysis for all 137 antiferromagnets in our tests, so it is as sure as the calculated order and structure."}, "notes": ["These values belong to the calculated collinear order, which may well not be the real one, and another order would have others.", "The remaining notes are on the crystal's structure and ground state.", "r²SCAN can choose the wrong magnetic order, or give one to a crystal that really has none."], "caution": "Some of these results are doubtful; see the notes after them.", "values": {"is_altermagnet": false, "largest_spin_moment_within_a_sphere_μB": 1.18, "best_other_order_less_best_altermagnet_meV_per_magnetic_atom": null}, "measured": ["Measured: ordered moment 1.36 μB (cubic pyrochlore, for Ru, neutron powder diffraction)."], "structure": {"origin_choice": 2, "cell": {"a": 10.149}, "sites": [["Y", "16c", 0, 0, 0], ["Ru", "16d", 0.5, 0.5, 0.5], ["O", "8a", 0.125, 0.125, 0.125], ["O", "48f", 0.4138, 0.125, 0.125]], "relaxed_in": "r²SCAN", "starting_structure": "a calculated one from the Materials Project"}, "ground_state": {"method": "r²SCAN", "program": "dft", "energy_above_hull_meV_per_atom": 0, "magnetic_order": "antiferromagnetic", "kind_of_order_is_decided_in_this_method": false}, "notes_on_the_results": {"notes": ["In the calculated order, spins are opposed in 2/3 of the Ru–Ru pairs at 3.59 Å. The real crystal's pattern can be another.", "It isn't an altermagnet, since a translation takes one spin's atoms to the other's, which makes the two spins' bands the same at every k-point. Of the orders that were searched, the best altermagnet lies within 1 meV per Ru of it, which is too close to rank. That compares the best order of each sort on the structure and k-points of the search's rougher runs, and so leaves out what each gains by relaxing.", "The remaining notes are on the crystal's structure and ground state.", "The magnetic order is undecided, since the states that were compared may fill their orbitals differently.", "In its magnetic order, a distortion shifts atoms by up to 0.02 Å, which is averaged out in the structure that is given.", "Without a U, the gap in r²SCAN of a compound with moments on an open d shell can be several times too narrow.", "The ground state leaves out spin–orbit coupling, which is strong on Ru, and can change or remove the moments, and with them the order and any gap."]}}